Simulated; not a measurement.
{"formula": "Fe2Ni9Zn", "space_group": "P4/mmm", "property": "magnetic ground state among collinear orders", "method": {"name": "r²SCAN", "program": "dft", "known_error": "On metals of V to Ni other than oxides and halides in our tests, it told rightly whether a magnet has a net moment or is an antiferromagnet in 82 of 96, made strong magnets' net moments 14% too large on average, and gave moments to 13 of 22 that have no magnetic order. Its competing phases and elements may have used any of our builds. Put on one zero, their energies agreed within 0.13 meV per atom in nine of ten, but about one magnetic run in fifty ended in another state."}, "notes": ["The moments are spins alone, and a site's is that within a sphere whose radius is about 0.4 of its atom's shortest bond.", "A label such as Ni1 counts that element's sites, in the structure's order.", "Moments that are too large can reverse the polarisation's sign, as they do in iron.", "In our tests r²SCAN made most magnetic metals' net moments too large, a few by over half. A weak moment can be several times too large, and even a large one may not be real."], "caution": "Some of these results are doubtful; see the notes after them.", "values": {"magnetic_order": "ferromagnetic", "kind_of_order_is_decided_in_this_method": true, "net_moment_μB_per_formula_unit": 11.72, "magnetisation_T": 1.05, "site_moments_μB": {"Fe": 3.14, "Ni1": 0.53, "Ni2": 0.81, "Ni3": 0.77, "Ni4": 0.67, "Zn": -0.05}, "spin_polarisation_at_fermi_level_percent": -35, "list_of_orders": [{"order": "parallel spins", "energy_meV_per_magnetic_atom": 0}, {"order": "spins opposed in none of the Fe–Fe pairs at 3.52 Å, none at 3.54 Å and all at 6.99 Å", "energy_meV_per_magnetic_atom": 17.1}, {"order": "spins opposed in none of the Fe–Fe pairs at 3.52 Å, all at 3.54 Å and none at 6.99 Å", "energy_meV_per_magnetic_atom": 46}, {"order": "spins opposed in 1/4 of the Fe–Fe pairs at 3.52 Å, none at 3.54 Å and none at 6.99 Å", "energy_meV_per_magnetic_atom": 51}, {"order": "spins opposed in all of the Fe–Fe pairs at 3.52 Å, none at 3.54 Å and all at 6.99 Å", "energy_meV_per_magnetic_atom": 93}]}, "structure": {"cell": {"a": 3.524, "c": 10.518}, "sites": [["Fe", "2g", 0, 0, 0.3318], ["Ni", "1c", 0.5, 0.5, 0], ["Ni", "2e", 0, 0.5, 0.5], ["Ni", "2h", 0.5, 0.5, 0.3348], ["Ni", "4i", 0, 0.5, 0.1698], ["Zn", "1a", 0, 0, 0]], "relaxed_in": "r²SCAN", "starting_structure": "a calculated one from the Alexandria database"}, "ground_state": {"method": "r²SCAN", "program": "dft", "energy_above_hull_meV_per_atom": 0}, "notes_on_the_results": {"notes": ["By their coarse meshes of k-points, the list's energies can be several meV off.", "The polarisation is averaged over about 0.1 eV, and is negative since it favours the minority spin.", "This is the lowest state found from 15 collinear starts. The list's distances and energies, per Fe or Ni atom, are from rougher runs with fewer k-points, on the structure relaxed from parallel spins. With the two compared states relaxed and with the full k-points, the best other state lies 16.8 meV per Fe or Ni atom higher. The list leaves out further states, from +66 up."]}}